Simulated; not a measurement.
{"formula": "TlBS3", "space_group": "P2_1/c", "property": "lattice thermal conductivity", "of": {"temperature_K": 300}, "method": {"name": "the phonons' Boltzmann equation with three-phonon, four-phonon and isotope scattering, and wave-like tunnelling between branches, on forces from r²SCAN", "program": "The DFT code, phono3py 4.13 and FourPhonon 1.3, with our own scripts for the force constants", "known_error": "In our test of r²SCAN near 300 K on 7 crystals with such strongly damped phonons, it was typically a factor of 1.4 from the measured value, and mostly too low."}, "notes": ["The conductivity is a mean over directions, for the perfect lattice as it is at 0 K, whether or not that survives to this temperature.", "The force constants were fitted to the forces in 70 randomly displaced supercells, with Born charges found by perturbation theory with r²SCAN.", "The strongest bonds set the cubic forces' share, which says little of a loosely held atom.", "The carriers' medians are weighted by the heat that each mode carries, and that of the free path needn't be the product of the other two. These medians follow whichever modes still carry the heat, so more scattering can raise them.", "The carriers' speed along a direction is only its part that way, and the figures that name no direction are of the mean.", "Branches are counted from the lowest at each wavevector.", "The phonons' mesh has 315 wavevectors, and a listed mode's share of the heat is that of all its equivalent wavevectors together. The modes nearest Γ also stand for the longer waves that the mesh misses, so their shares, and those of the lowest frequencies, depend on the mesh. The four-phonon rates are sampled at random, so the lifetime and share of a mode that is scattered mostly that way can be far off.", "Tunnelling between branches is in the conductivity, and is left out of the shares of the heat and of the medians.", "Wavevectors q are in the reciprocal axes of the conventional cell.", "The vibrations are calculated without spin–orbit coupling, which can shift them with such heavy atoms.", "The remaining notes are on the crystal's structure and ground state.", "The gap in r²SCAN is typically 20 to 30% too narrow, by our tests.", "With spin–orbit coupling a gap in r²SCAN is usually too narrow, so it needn't be nearer the real one than the gap without."], "caution": "Some of these results are doubtful; see the notes after them.", "values": {"conductivity_W_per_m_K": 0.53, "conductivity_by_axis_W_per_m_K": {"a": 0.35, "b": 0.2, "c": 1.2}, "principal_conductivities_W_per_m_K": [0.2, 0.21, 1.2], "isotopically_pure_conductivity_W_per_m_K": 0.54, "conductivity_in_100_nm_grains_W_per_m_K": 0.51, "conductivity_by_axis_within_one_100_nm_grain_W_per_m_K": {"a": 0.34, "b": 0.19, "c": 1.1}, "frequency_below_which_heat_is_carried_in_100_nm_grains_cm-1": {"50%": 187, "90%": 274}, "percent_of_heat_by_the_lowest_three_branches_in_100_nm_grains": 12, "lattice_thermal_diffusivity_mm2_per_s": 0.34, "isochoric_heat_capacity_MJ_per_m3_K": 1.53, "heat_carriers": {"median_free_path_nm": 1.9, "median_speed_km_per_s": 1.6, "median_lifetime_ps": 1.3, "percent_of_heat_capacity_that_carries_half_the_heat": 4.4}, "heat_carriers_along_the_best_direction": {"median_speed_km_per_s": 1.7, "median_lifetime_ps": 1.3, "percent_of_heat_capacity_that_carries_half_the_heat": 3.6}, "heat_carriers_along_the_worst_direction": {"median_speed_km_per_s": 0.88, "median_lifetime_ps": 4.3, "percent_of_heat_capacity_that_carries_half_the_heat": 0.21}, "frequency_below_which_heat_is_carried_cm-1": {"50%": 187, "90%": 273}, "percent_of_heat_by_frequency_cm-1": {"0 to 50": 20, "50 to 100": 13, "100 to 150": 7, "150 to 200": 24, "200 to 250": 17, "250 to 300": 10, "300 to 350": 4, "over 350": 4}, "percent_of_heat_by_branch": {"1": 5, "2": 5, "3": 4, "4": 1, "5": 1, "6": 1, "7 to 60": 84}, "modes_that_carry_the_most_heat": [{"branch": 3, "at": "q = (0, 1/5, 0)", "equivalent_wavevectors": 2, "frequency_cm-1": 14, "speed_km_per_s": 2.2, "lifetime_ps": 17, "percent_of_heat": 1.9}, {"branch": 3, "at": "q = (1/7, 0, 0)", "equivalent_wavevectors": 2, "frequency_cm-1": 18, "speed_km_per_s": 2.1, "lifetime_ps": 7.8, "percent_of_heat": 1.1}, {"branch": 1, "at": "q = (0, 0, 1/9)", "equivalent_wavevectors": 2, "frequency_cm-1": 8, "speed_km_per_s": 1.4, "lifetime_ps": 16, "percent_of_heat": 0.9}, {"branch": 1, "at": "q = (0, 1/5, 0)", "equivalent_wavevectors": 2, "frequency_cm-1": 7, "speed_km_per_s": 1.2, "lifetime_ps": 18, "percent_of_heat": 0.6}, {"branch": 26, "at": "q = (3/7, 2/5, −4/9)", "equivalent_wavevectors": 4, "frequency_cm-1": 188, "speed_km_per_s": 3.4, "lifetime_ps": 1.6, "percent_of_heat": 0.6}, {"branch": 26, "at": "q = (2/7, 2/5, −4/9)", "equivalent_wavevectors": 4, "frequency_cm-1": 188, "speed_km_per_s": 3.3, "lifetime_ps": 1.6, "percent_of_heat": 0.6}, {"branch": 2, "at": "q = (0, 1/5, 0)", "equivalent_wavevectors": 2, "frequency_cm-1": 8, "speed_km_per_s": 1.4, "lifetime_ps": 13, "percent_of_heat": 0.6}, {"branch": 26, "at": "q = (4/7, 2/5, −4/9)", "equivalent_wavevectors": 4, "frequency_cm-1": 189, "speed_km_per_s": 3.4, "lifetime_ps": 1.5, "percent_of_heat": 0.6}], "heat_capacity_weighted_anharmonic_linewidth_percent_of_frequency": 7.7, "that_linewidth_without_four_phonon_scattering_percent": 4.9, "cubic_forces_at_classical_thermal_displacements_percent_of_harmonic": 16, "four_phonon_percent_of_heat_carrying_phonons_scattering": 20, "tunnelling_percent_of_conductivity": 27}, "structure": {"cell": {"a": 6.954, "b": 11.937, "c": 5.796, "beta": 113.43}, "sites": [["Tl", "4e", 0.2485, 0.087, 0.2737], ["B", "4e", 0.1997, 0.7298, 0.1416], ["S", "4e", 0.0347, 0.6967, 0.7973], ["S", "4e", 0.31, 0.5962, 0.3299], ["S", "4e", 0.4441, 0.6816, 0.6694]], "relaxed_in": "r²SCAN", "starting_structure": "a measured one from the Crystallography Open Database"}, "ground_state": {"method": "r²SCAN", "program": "dft", "energy_above_hull_meV_per_atom": 8, "magnetic_order": "none"}, "notes_on_the_results": {"notes": ["The direction of the lowest principal value lies along b.", "The conductivity would be 24% higher without four-phonon scattering, and 1% lower in the relaxation-time approximation.", "Our own correction for the longest sound waves, which phono3py's mesh samples poorly, gives 3% of the conductivity.", "The grains' walls are taken to scatter every phonon. The conductivity in grains includes 0.14 W/(m K) of tunnelling, which was calculated again with the walls' scattering added to the modes' widths. The values by axis within one grain include tunnelling.", "Tunnelling isn't calculated again for the mean values without four-phonon scattering and with one isotope of each element, but is held at 0.14 W/(m K).", "By the fitted force constants, the lowest optical mode at Γ is 23 cm⁻¹, with 93% of its kinetic energy on Tl; and the lowest mode of the waves that double the cell, at q = (0, 1/2, 0), is 16 cm⁻¹, with 77% of its kinetic energy on Tl and 21% on S. Under 40 cm⁻¹ the fit can be off by tens of cm⁻¹, and can hide a weak instability. A mode can be low because its atoms are heavy, so these shares needn't show which atom is held most loosely.", "At 300 K its phonons are strongly damped. Heat then also shifts their frequencies, which is left out, and can change the value by a third or more.", "A separate calculation of its harmonic spectrum, by frozen waves, found no imaginary mode at its own wavevectors."]}, "run_times": {"this_property": ["Drawing of randomly displaced supercells: 1 s on 4 vCPUs (AMD EPYC).", "r²SCAN single point, 74 runs: from 8 s (60 atoms, 6 k-points) to 26 s (100 atoms, 6 k-points) on 16 vCPUs (AMD EPYC), summing to 20 min.", "r²SCAN DFPT permittivity and Born charges with their ground state (20 atoms, 40 k-points, further k-points of its own for the field's response): 30 s on 16 vCPUs (AMD EPYC).", "phono3py and FourPhonon, phonon Boltzmann transport with three-phonon scattering and randomly sampled four-phonon processes, after a fit of force constants to given forces (20 atoms, 315 three-phonon q-points): 6.6 min on 16 vCPUs (AMD EPYC).", "Together these used 7.2 vCPU-hours."]}}